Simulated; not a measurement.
{"material": "amorphous Si₀.₇Al₀.₃O₁.₃₅N₀.₃₄ on GaN", "family": "amorphous insulators on GaN and silicon carbide", "design": {"channel": "GaN", "host": "Si", "guest": "Al", "share": 0.3, "nitrogen": 0.2}, "what": "one cell of amorphous Si₀.₇Al₀.₃O₁.₃₅N₀.₃₄", "formula": "Al13N15O59Si31", "method": "Quenched from the melt with the learned potential PET-MAD, which also gave the vibrations, and relaxed with its cell in r²SCAN (our DFT code). The gap with vibrations is from one snapshot, so its difference from the gap at rest is noisy. A gap is at Γ. It passes over one filled level for every 20 anions, and up to as many empty ones that are spread over fewer than ten atoms. The optical permittivity is from r²SCAN in VASP.", "check_against_measurements": {"summary": "Barriers for holes were compared with 18 photoemission values from three groups, mostly of simple oxides on GaN. A change of insulator within one group's values was 0.63 eV off, against 1.03 eV for predicting no change, but among the metal oxides alone it was hardly better than predicting no change. Barriers for electrons failed the same check (1.6 eV off, no better than no change), and oxynitrides, the interface's own dipole and the other properties are unchecked.", "properties": {"barrier for holes": {"bar": "missed, with an error in a change of 0.63 eV, where 0.5 was allowed and predicting no change gives 1.03", "least_change_taken_as_resolved": "0.65 eV"}}, "failed": {"barrier for electrons": "an error in a change of 1.63 eV, against a bar of 0.50 and 1.60 for predicting no change"}}, "known_limit": "Against 12 measured cases on GaN and SiC, ten of this method's conduction edges were within about 0.8 eV, as often high as low. MgO's was about 3 eV too low, and that of an oxide of Al and Ti 1.5 eV too high. So a change in the barrier for electrons between insulators was no better than predicting none.", "caveats": ["By our own rule, a cell is partly crystallised if its cations' strongest Bragg peak is over half a perfect crystal's. Glassy ones have 0.15 to 0.4 of it, and some lie between.", "The hybrid's gaps of these glasses can miss those of real films by about 2 eV either way. Silica's is 9.9 eV against a measured 8.9 (Afanas'ev and Stesmans, 2000), and MgO's barriers on GaN are 2.3 eV for holes and 0.1 for electrons, against a measured 1.2 and 2.8 (Supardan and colleagues, 2019)."], "quench_ps": 13.8, "partly_crystallised": false, "density_g_cm3": 2.448, "optical_permittivity_zz": 2.534, "gap_ev": {"r2scan": 3.886, "hse06": 4.863, "dielectric_dependent_pbe0": 6.939, "dielectric_dependent_pbe0_with_vibrations": 6.749}, "cations": {"Al": {"anions_around": 3.923, "median_bond_angstrom": 1.804}, "Si": {"anions_around": 3.968, "median_bond_angstrom": 1.63}}, "largest_force_left_ev_angstrom": 0.051, "structure_from_learned_potential": {"lattice_angstrom": [[11.73, 0.0, 0.0], [0.0, 11.73, 0.0], [0.0, 0.0, 11.73]], "sites_fractional": [["O", 0.7316, 0.0743, 0.4066], ["Si", 0.8129, 0.1784, 0.3703], ["Si", 0.046, 0.0186, 0.7828], ["Al", 0.7781, 0.2698, 0.8945], ["Si", 0.2348, 0.439, 0.0469], ["O", 0.0458, 0.6123, 0.2238], ["O", 0.5266, 0.371, 0.3489], ["O", 0.4117, 0.079, 0.8781], ["O", 0.723, 0.6215, 0.0293], ["Si", 0.016, 0.1128, 0.533], ["N", 0.8713, 0.8211, 0.7136], ["Si", 0.6466, 0.3703, 0.4257], ["O", 0.5909, 0.4361, 0.0029], ["N", 0.1826, 0.9784, 0.2047], ["Si", 0.6421, 0.4416, 0.8765], ["Si", 0.5538, 0.6758, 0.8018], ["O", 0.5863, 0.0037, 0.2254], ["Al", 0.9088, 0.2791, 0.6162], ["N", 0.5454, 0.1299, 0.6534], ["Si", 0.15, 0.7354, 0.5033], ["O", 0.8649, 0.1588, 0.2436], ["N", 0.8006, 0.2238, 0.7228], ["N", 0.0248, 0.4622, 0.7954], ["O", 0.4395, 0.1762, 0.2612], ["O", 0.0286, 0.7716, 0.5573], ["N", 0.7392, 0.8515, 0.3262], ["Si", 0.4381, 0.2161, 0.5989], ["O", 0.2977, 0.3417, 0.311], ["Si", 0.891, 0.4773, 0.7587], ["N", 0.1463, 0.6092, 0.4331], ["O", 0.6212, 0.3167, 0.5493], ["O", 0.6571, 0.7347, 0.7323], ["Si", 0.1592, 0.8168, 0.9241], ["O", 0.7998, 0.6483, 0.5756], ["O", 0.8419, 0.2284, 0.0228], ["O", 0.3571, 0.481, 0.526], ["O", 0.104, 0.759, 0.0373], ["O", 0.1929, 0.5694, 0.0551], ["Al", 0.6476, 0.2597, 0.682], ["Si", 0.7887, 0.0899, 0.7781], ["O", 0.9651, 0.5888, 0.0184], ["O", 0.4039, 0.2238, 0.4689], ["Si", 0.4178, 0.2832, 0.3448], ["Si", 0.9439, 0.868, 0.6012], ["Si", 0.723, 0.9131, 0.0236], ["O", 0.2343, 0.739, 0.8374], ["Al", 0.1537, 0.9579, 0.3528], ["Al", 0.4241, 0.0511, 0.7326], ["Si", 0.7887, 0.7072, 0.6991], ["O", 0.5861, 0.5402, 0.8004], ["O", 0.0834, 0.4107, 0.3338], ["O", 0.2177, 0.3457, 0.7102], ["O", 0.7359, 0.2921, 0.3566], ["Al", 0.2703, 0.0634, 0.9366], ["O", 0.4377, 0.3262, 0.6791], ["N", 0.0637, 0.8921, 0.8523], ["Si", 0.6106, 0.6931, 0.0541], ["Al", 0.3015, 0.5961, 0.4581], ["O", 0.2522, 0.9136, 0.9867], ["O", 0.0051, 0.0876, 0.0945], ["O", 0.9232, 0.5443, 0.4114], ["O", 0.6553, 0.8179, 0.1152], ["Al", 0.1894, 0.1996, 0.699], ["Al", 0.5638, 0.0862, 0.9414], ["O", 0.1871, 0.8352, 0.4147], ["Si", 0.8718, 0.1262, 0.1096], ["Si", 0.6003, 0.9858, 0.6368], ["N", 0.911, 0.0404, 0.8303], ["O", 0.3243, 0.137, 0.6543], ["O", 0.3253, 0.7852, 0.167], ["O", 0.025, 0.9849, 0.6381], ["O", 0.3648, 0.4252, 0.0843], ["O", 0.4906, 0.926, 0.6975], ["Si", 0.2886, 0.9121, 0.1315], ["O", 0.3729, 0.6321, 0.3326], ["Si", 0.1674, 0.3293, 0.2624], ["Al", 0.9058, 0.8799, 0.8536], ["N", 0.5111, 0.633, 0.1415], ["O", 0.6205, 0.3182, 0.8198], ["O", 0.507, 0.8079, 0.2873], ["O", 0.7079, 0.4925, 0.445], ["O", 0.3946, 1.0, 0.1201], ["Si", 0.1312, 0.1057, 0.1475], ["O", 0.8116, 0.8345, 0.9557], ["Al", 0.3366, 0.431, 0.6573], ["Al", 0.8378, 0.5715, 0.9549], ["O", 0.4306, 0.6849, 0.7447], ["Si", 0.1596, 0.4419, 0.8009], ["N", 0.2625, 0.7099, 0.5909], ["Si", 0.4921, 0.0873, 0.1713], ["O", 0.6107, 0.9488, 0.9556], ["O", 0.6974, 0.1315, 0.8814], ["N", 0.9064, 0.1912, 0.4816], ["O", 0.869, 0.9264, 0.5023], ["Si", 0.7458, 0.9385, 0.434], ["O", 0.2649, 0.5367, 0.7514], ["O", 0.1559, 0.3672, 0.1312], ["Si", 0.4254, 0.7098, 0.2359], ["O", 0.5493, 0.7203, 0.9324], ["O", 0.5399, 0.1587, 0.0653], ["O", 0.0987, 0.0576, 0.4412], ["N", 0.864, 0.4344, 0.6207], ["Si", 0.8271, 0.5278, 0.5102], ["O", 0.6352, 0.9235, 0.522], ["N", 0.7947, 0.4324, 0.8791], ["Al", 0.4913, 0.4897, 0.093], ["O", 0.7896, 0.0146, 0.0868], ["O", 0.2155, 0.1422, 0.0445], ["Si", 0.0492, 0.5469, 0.3503], ["O", 0.7172, 0.9958, 0.7091], ["O", 0.1717, 0.0894, 0.8118], ["O", 0.1324, 0.1955, 0.254], ["Si", 0.6241, 0.8725, 0.2546], ["O", 0.2159, 0.3951, 0.918], ["Si", 0.2935, 0.6797, 0.7251], ["Si", 0.073, 0.6306, 0.089], ["O", 0.844, 0.6132, 0.7938], ["N", 0.0496, 0.1984, 0.6439]]}, "structure_after_r2scan": {"lattice_angstrom": [[11.44, 0.021, -0.068], [0.021, 12.057, -0.093], [-0.068, -0.093, 11.683]], "sites_fractional": [["O", 0.7376, 0.0901, 0.4079], ["Si", 0.8071, 0.1925, 0.3546], ["Si", 0.0524, 0.001, 0.7915], ["Al", 0.7754, 0.2702, 0.8863], ["Si", 0.2406, 0.4408, 0.0568], ["O", 0.0297, 0.6112, 0.2244], ["O", 0.5136, 0.3714, 0.3537], ["O", 0.4121, 0.0755, 0.8768], ["O", 0.731, 0.6242, 0.0344], ["Si", 0.0191, 0.1441, 0.5003], ["N", 0.8752, 0.8151, 0.7102], ["Si", 0.6403, 0.3689, 0.4228], ["O", 0.5926, 0.4406, 0.0067], ["N", 0.1857, 0.9799, 0.2083], ["Si", 0.6406, 0.4421, 0.8788], ["Si", 0.5531, 0.6721, 0.8066], ["O", 0.5877, 0.0028, 0.231], ["Al", 0.9021, 0.2822, 0.6106], ["N", 0.5406, 0.1296, 0.6494], ["Si", 0.1448, 0.7354, 0.4981], ["O", 0.8566, 0.164, 0.2297], ["N", 0.7993, 0.2207, 0.7189], ["N", 0.0248, 0.4531, 0.7965], ["O", 0.4407, 0.1754, 0.2611], ["O", 0.0148, 0.775, 0.5343], ["N", 0.7631, 0.8744, 0.3256], ["Si", 0.4292, 0.2106, 0.5961], ["O", 0.2881, 0.336, 0.3101], ["Si", 0.8891, 0.4747, 0.7587], ["N", 0.145, 0.6119, 0.426], ["O", 0.6312, 0.3087, 0.5434], ["O", 0.6571, 0.7287, 0.7368], ["Si", 0.1601, 0.8098, 0.9362], ["O", 0.7935, 0.642, 0.5761], ["O", 0.8453, 0.2244, 0.0103], ["O", 0.35, 0.4799, 0.5257], ["O", 0.1139, 0.7544, 0.0528], ["O", 0.2006, 0.5672, 0.0785], ["Al", 0.6404, 0.2588, 0.6804], ["Si", 0.7889, 0.0887, 0.7729], ["O", 0.9769, 0.5888, 0.0084], ["O", 0.3919, 0.2192, 0.4661], ["Si", 0.4102, 0.2794, 0.3438], ["Si", 0.9523, 0.8736, 0.6046], ["Si", 0.7192, 0.9119, 0.02], ["O", 0.2258, 0.7287, 0.8437], ["Al", 0.1514, 0.9506, 0.3531], ["Al", 0.4183, 0.0501, 0.7297], ["Si", 0.7914, 0.7034, 0.6989], ["O", 0.5818, 0.5387, 0.8044], ["O", 0.076, 0.4141, 0.3252], ["O", 0.2193, 0.3379, 0.7191], ["O", 0.7212, 0.2973, 0.3367], ["Al", 0.2737, 0.0552, 0.9436], ["O", 0.4405, 0.3231, 0.6699], ["N", 0.0606, 0.8888, 0.876], ["Si", 0.6163, 0.695, 0.06], ["Al", 0.3018, 0.5979, 0.4625], ["O", 0.2588, 0.9067, 0.9913], ["O", 0.0041, 0.0806, 0.0912], ["O", 0.9179, 0.5409, 0.4135], ["O", 0.6593, 0.8217, 0.1176], ["Al", 0.181, 0.195, 0.7057], ["Al", 0.5652, 0.0836, 0.9414], ["O", 0.1923, 0.8353, 0.4175], ["Si", 0.8698, 0.125, 0.0979], ["Si", 0.5961, 0.99, 0.6292], ["N", 0.9118, 0.0328, 0.8222], ["O", 0.3166, 0.137, 0.6544], ["O", 0.3386, 0.7944, 0.1801], ["O", 0.057, 0.9561, 0.6578], ["O", 0.3718, 0.4257, 0.1026], ["O", 0.4824, 0.9298, 0.6828], ["Si", 0.2951, 0.9129, 0.1367], ["O", 0.3828, 0.6421, 0.3454], ["Si", 0.1572, 0.328, 0.2559], ["Al", 0.901, 0.8775, 0.852], ["N", 0.5185, 0.6367, 0.1499], ["O", 0.6191, 0.3206, 0.8203], ["O", 0.529, 0.8059, 0.3003], ["O", 0.7, 0.4886, 0.4445], ["O", 0.3975, 0.0032, 0.1169], ["Si", 0.1307, 0.1027, 0.1493], ["O", 0.8061, 0.8318, 0.9521], ["Al", 0.3335, 0.4252, 0.6542], ["Al", 0.8419, 0.5702, 0.9541], ["O", 0.4265, 0.6837, 0.7494], ["Si", 0.1634, 0.4394, 0.8049], ["N", 0.2533, 0.7051, 0.5945], ["Si", 0.4968, 0.0871, 0.1729], ["O", 0.6038, 0.947, 0.9524], ["O", 0.693, 0.1322, 0.874], ["N", 0.9096, 0.223, 0.4573], ["O", 0.8757, 0.9552, 0.5213], ["Si", 0.7577, 0.9588, 0.4361], ["O", 0.2628, 0.5319, 0.7474], ["O", 0.1537, 0.3613, 0.1233], ["Si", 0.4378, 0.7153, 0.2487], ["O", 0.5509, 0.7179, 0.9379], ["O", 0.5478, 0.1541, 0.0678], ["O", 0.0913, 0.0552, 0.432], ["N", 0.8588, 0.4332, 0.6207], ["Si", 0.8214, 0.5242, 0.5117], ["O", 0.6363, 0.9385, 0.5106], ["N", 0.7952, 0.4329, 0.8784], ["Al", 0.4982, 0.4948, 0.1039], ["O", 0.7859, 0.016, 0.0774], ["O", 0.2179, 0.1374, 0.0484], ["Si", 0.0432, 0.5467, 0.3481], ["O", 0.7122, 0.9943, 0.7083], ["O", 0.1709, 0.0842, 0.8169], ["O", 0.1204, 0.1976, 0.2511], ["Si", 0.6384, 0.8784, 0.259], ["O", 0.2295, 0.4092, 0.923], ["Si", 0.2864, 0.6738, 0.7281], ["Si", 0.0758, 0.6297, 0.0957], ["O", 0.8464, 0.6098, 0.7932], ["N", 0.047, 0.1979, 0.6283]]}, "run_times": ["r²SCAN and HSE06 on the channel's crystal in our DFT code (4 atoms): 11 s on 16 vCPUs (Intel Xeon).", "melt, quench and vibrations of the glass with PET-MAD, 6 runs (118 atoms): 1,729 to 2,228 s each on 4 vCPUs (AMD EPYC).", "r²SCAN relaxation of the glass in our DFT code, 6 runs (118 atoms): 76 to 259 s each on 16 vCPUs (AMD EPYC, Intel Xeon).", "levels of the glass in our DFT code, once with HSE06 and twice with dielectric-dependent PBE0, 6 runs (118 atoms): 146 to 494 s each on 16 vCPUs (AMD EPYC, Intel Xeon).", "melt and quench of the insulator on the channel with PET-MAD, 10 runs (302 atoms): 1,035 to 1,381 s each on 16 vCPUs (AMD EPYC, Intel Xeon).", "r²SCAN relaxation of the stack in our DFT code, 10 runs (392 atoms): 375 to 962 s each on 16 vCPUs (AMD EPYC, Intel Xeon)."]}